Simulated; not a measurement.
{"material": "amorphous Si₅₀N₃₅H₁₅ at 2.273 g/cm³", "family": "covalent amorphous films", "design": {"base": "Si", "second": "N", "second_percent": 35, "third": "H", "third_percent": 15, "fourth": null, "fourth_percent": 0, "packing": 86}, "nominal_atomic_percent": {"H": 15.0, "N": 35.0, "Si": 50.0}, "method": "One cell of this glass, which learned potentials quenched from the melt and DFT then relaxed. One cell's values scatter about the glass's. Springs hindered gas molecules from forming while it was hot, and where there is Si they also hinder any O from bonding to C or H. The density is an input. So fast a quench leaves far more dangling bonds than a real film has, and the composition may really crystallise or unmix. VASP then calculated the cells in r²SCAN+rVV10 at one k-point, without spin. A cell counts as relaxed if no force is over 0.15 eV/Å. A learned potential proposes how the ions follow a strain or a field, and directions in which it slides are pinned. That can leave one cell's modulus a fifth too high. The moduli are Voigt's averages, an upper bound. Neighbours are counted within 0.4 Å of the sum of their covalent radii but not across four-membered rings, and their means are over the atoms other than hydrogen. The mean bond length averages each kind of bond's median, and leaves out bonds to hydrogen. The formation energy is from the elements' crystals and molecules, whose runs had their own cutoff and k-meshes, with no correction. The electrons' responses are plain r²SCAN's. The spectrum is of independent electrons on a finer mesh, with the empty bands raised by HSE06's shift. The index is at 633 nm, from ε∞ in a finite field, with that spectrum's dispersion. A defect's absorption can pull a cell's index below √ε∞.", "check_against_measurements": {"summary": "Against measurements on deposited films, at their measured densities, this method's mean error, and its root-mean-square error in a change, were: Young's modulus 15% high and 31% (9 cases, and 4 with no value); index 31% high and 76% (10 cases, and 7 with no value); dielectric constant κ 4% low and 23% (13 cases, and 1 with no value). Over amorphous materials of all sorts, they were 1% high and 2% for 50 bond lengths, and 1% high and 13% for 53 coordination numbers. The index did no better than predicting no change. No formation energy or thermal conductivity was compared.", "properties": {"Young's modulus": {"bar": "missed, with an error in a change of 31%, against a bar of 22% and 143% for predicting no change", "least_change_taken_as_resolved": "37%"}, "dielectric constant κ": {"bar": "missed, with an error in a change of 23%, against a bar of 15% and 40% for predicting no change", "least_change_taken_as_resolved": "27%"}, "mean bond length": {"bar": "missed, with an error in a change of 2.7% among films, against a bar of 2% and 22% for predicting no change", "least_change_taken_as_resolved": "4%"}, "mean coordination number": {"bar": "missed, with an error in a change of 13% (15% among films), against a bar of 10% and 69% for predicting no change", "least_change_taken_as_resolved": "17%"}}, "failed": {"refractive index": "an error in a change of 76%, against a bar of 3.5% and 18% for predicting no change"}}, "atoms_in_the_cell": {"H": 17, "N": 39, "Si": 56}, "density_g_per_cm3": 2.273, "youngs_modulus_gpa": 116.908, "mean_coordination": 3.516, "mean_bond_length_angstrom": 1.932, "formation_energy_ev_per_atom": -0.491, "pressure_gpa": -3.288, "bulk_modulus_gpa": 67.913, "shear_modulus_gpa": 48.186, "failures": [], "structure_from_the_learned_potential": {"cubic_cell_side_angstrom": 11.599, "positions_angstrom": {"H": [[7.768, 8.194, 9.185], [2.489, 2.962, 5.257], [11.366, 4.762, 0.743], [1.404, 3.335, 3.174], [3.966, 4.149, 7.269], [2.738, 10.732, 10.213], [8.444, 3.866, 8.222], [3.464, 6.059, 10.931], [7.461, 10.616, 8.525], [3.356, 3.56, 9.498], [4.327, 5.982, 7.635], [3.243, 1.474, 7.006], [1.17, 6.23, 3.223], [1.453, 8.569, 3.472], [8.853, 1.861, 9.65], [11.388, 11.353, 7.5], [2.653, 0.51, 4.724]], "N": [[9.769, 10.405, 9.456], [0.444, 6.105, 7.503], [11.379, 7.9, 1.886], [10.536, 4.746, 9.866], [6.067, 2.872, 11.334], [5.49, 6.919, 5.437], [7.336, 10.509, 11.114], [5.181, 5.329, 2.976], [8.483, 8.056, 8.484], [9.856, 11.197, 0.393], [0.889, 6.392, 10.735], [1.191, 3.292, 10.933], [4.028, 1.631, 7.629], [9.821, 6.944, 11.329], [2.553, 8.135, 0.644], [0.099, 9.183, 11.229], [3.85, 10.363, 8.319], [2.703, 7.34, 4.995], [7.427, 6.791, 3.269], [5.229, 8.319, 7.919], [8.598, 9.14, 4.428], [2.593, 7.894, 9.258], [1.016, 10.153, 5.56], [5.728, 11.201, 6.851], [3.764, 9.343, 5.731], [10.118, 9.224, 6.703], [6.882, 5.867, 7.821], [4.73, 9.222, 10.803], [0.442, 0.434, 10.527], [11.271, 8.119, 8.916], [8.762, 6.7, 5.976], [11.054, 7.321, 4.841], [6.069, 3.151, 8.648], [8.564, 8.807, 1.598], [5.477, 0.478, 9.768], [7.105, 4.551, 4.948], [10.051, 11.583, 5.276], [7.649, 4.962, 10.362], [8.029, 1.279, 9.74]], "Si": [[4.948, 3.052, 7.305], [2.361, 0.85, 1.373], [9.28, 2.057, 2.781], [5.608, 10.784, 11.045], [4.321, 8.356, 0.78], [6.269, 5.915, 4.215], [4.624, 2.693, 0.736], [10.44, 3.826, 6.131], [5.314, 9.166, 2.86], [2.423, 7.102, 10.804], [8.493, 6.552, 7.668], [1.173, 7.671, 8.071], [10.932, 10.689, 10.732], [8.387, 10.415, 0.907], [5.535, 11.473, 3.356], [10.807, 1.511, 4.752], [2.842, 2.736, 10.627], [7.203, 4.463, 8.747], [0.53, 1.822, 0.107], [9.583, 8.121, 5.453], [4.621, 0.45, 1.307], [8.549, 10.907, 4.638], [9.268, 5.266, 10.979], [9.895, 9.014, 8.403], [8.173, 11.136, 9.687], [0.3, 4.768, 10.963], [1.299, 11.542, 4.483], [7.615, 8.491, 3.054], [7.773, 0.241, 2.654], [6.806, 4.364, 0.189], [4.763, 0.205, 8.219], [0.886, 10.995, 2.293], [6.435, 1.948, 9.906], [6.517, 0.36, 5.466], [4.787, 3.585, 3.068], [2.633, 3.667, 3.952], [0.993, 8.948, 1.098], [4.063, 8.874, 9.182], [5.144, 5.825, 1.255], [10.625, 0.702, 1.496], [0.351, 7.612, 3.433], [11.243, 7.629, 10.557], [0.1, 5.837, 5.8], [8.892, 5.864, 2.842], [9.738, 7.52, 1.391], [4.296, 8.01, 4.737], [6.14, 3.008, 5.134], [10.525, 5.246, 8.169], [2.024, 5.829, 4.606], [2.199, 0.409, 10.66], [8.76, 4.04, 1.436], [2.092, 8.798, 6.003], [4.8, 9.742, 6.994], [5.502, 6.748, 7.218], [11.077, 10.582, 6.287], [8.794, 5.11, 5.083]]}}, "structure_relaxed_by_dft": {"cubic_cell_side_angstrom": 11.599, "positions_angstrom": {"H": [[7.64, 8.33, 8.961], [2.431, 2.937, 5.258], [11.265, 4.878, 0.81], [1.43, 3.325, 3.13], [3.916, 4.114, 7.332], [2.187, 11.464, 8.896], [8.466, 3.832, 8.15], [3.48, 6.09, 10.876], [7.452, 10.622, 8.531], [3.21, 3.782, 9.588], [4.333, 5.912, 7.663], [3.233, 1.444, 7.08], [1.217, 6.201, 3.221], [1.504, 8.523, 3.462], [8.847, 1.867, 9.688], [11.464, 11.336, 7.509], [2.745, 0.487, 4.761]], "N": [[9.755, 10.412, 9.473], [0.438, 6.119, 7.524], [11.375, 7.885, 1.9], [10.547, 4.753, 9.906], [6.027, 2.907, 11.338], [5.501, 6.889, 5.461], [7.354, 10.493, 11.135], [5.205, 5.282, 3.004], [8.498, 8.046, 8.503], [9.863, 11.186, 0.455], [0.866, 6.42, 10.775], [1.175, 3.354, 11.157], [4.056, 1.601, 7.655], [9.799, 6.964, 11.341], [2.54, 8.144, 0.654], [0.089, 9.219, 11.239], [3.916, 10.333, 8.369], [2.719, 7.328, 4.998], [7.455, 6.781, 3.325], [5.236, 8.265, 7.952], [8.598, 9.137, 4.464], [2.563, 7.921, 9.266], [1.061, 10.125, 5.532], [5.766, 11.177, 6.894], [3.808, 9.318, 5.767], [10.154, 9.221, 6.713], [6.902, 5.847, 7.822], [4.729, 9.212, 10.847], [0.289, 0.564, 10.526], [11.267, 8.137, 8.923], [8.804, 6.686, 6.01], [11.074, 7.312, 4.85], [6.076, 3.132, 8.651], [8.562, 8.803, 1.642], [5.48, 0.471, 9.819], [7.131, 4.535, 4.983], [10.114, 11.544, 5.255], [7.663, 4.917, 10.339], [8.02, 1.285, 9.783]], "Si": [[4.939, 3.046, 7.323], [2.486, 0.374, 0.85], [9.302, 2.057, 2.784], [5.627, 10.774, 11.1], [4.335, 8.282, 0.798], [6.279, 5.889, 4.222], [4.586, 2.697, 0.724], [10.452, 3.806, 6.172], [5.331, 9.128, 2.878], [2.409, 7.108, 10.813], [8.513, 6.536, 7.701], [1.166, 7.682, 8.091], [10.9, 10.734, 10.753], [8.385, 10.419, 0.943], [5.554, 11.437, 3.4], [10.852, 1.473, 4.729], [2.778, 2.807, 10.64], [7.233, 4.427, 8.728], [0.591, 1.8, 0.21], [9.599, 8.114, 5.471], [4.713, 0.452, 1.332], [8.568, 10.914, 4.66], [9.252, 5.277, 10.988], [9.888, 9.031, 8.416], [8.163, 11.142, 9.706], [0.274, 4.806, 11.058], [1.39, 11.531, 4.475], [7.621, 8.479, 3.1], [7.785, 0.241, 2.681], [6.756, 4.416, 0.179], [4.8, 0.187, 8.261], [0.981, 10.962, 2.258], [6.421, 1.957, 9.944], [6.532, 0.357, 5.518], [4.802, 3.549, 3.089], [2.639, 3.647, 3.96], [0.993, 8.949, 1.097], [4.075, 8.853, 9.228], [4.959, 5.721, 1.252], [10.682, 0.654, 1.572], [0.378, 7.582, 3.434], [11.222, 7.658, 10.572], [0.105, 5.834, 5.818], [8.892, 5.841, 2.873], [9.728, 7.515, 1.408], [4.326, 7.986, 4.756], [6.137, 3.026, 5.171], [10.542, 5.23, 8.205], [2.037, 5.813, 4.628], [2.026, 0.543, 10.188], [8.687, 4.052, 1.444], [2.131, 8.78, 6.015], [4.842, 9.713, 7.043], [5.501, 6.699, 7.238], [11.127, 10.564, 6.292], [8.815, 5.098, 5.126]]}}, "run_times": ["melt and quenches on learned NEPs in LAMMPS, and an anneal on PET-MAD-S 1.6, 6 runs (112 atoms): 2,722 to 2,880 s each on 4 vCPUs (Intel Xeon).", "r²SCAN+rVV10 relaxation in VASP, 6 runs (112 atoms): 470 to 1,614 s each on 16 vCPUs (AMD EPYC, Intel Xeon).", "r²SCAN response to a field in VASP, 4 runs (112 atoms): 1,393 to 2,874 s each on 16 vCPUs (AMD EPYC, Intel Xeon).", "r²SCAN response to a field in VASP (again, by damped steps, as the Born charges had missed their sum rule), 2 runs (112 atoms): 1,829 to 5,872 s each on 16 vCPUs (AMD EPYC, Intel Xeon).", "r²SCAN+rVV10 force constants in VASP, 4 runs (112 atoms): 749 to 994 s each on 16 vCPUs (AMD EPYC, Intel Xeon).", "r²SCAN+rVV10 elastic constants in VASP, 6 runs (112 atoms): 845 to 2,020 s each on 16 vCPUs (AMD EPYC, Intel Xeon).", "HSE06 levels in VASP, 4 runs (112 atoms): 119 to 176 s each on 16 vCPUs (AMD EPYC, Intel Xeon).", "r²SCAN optical spectrum in VASP, 4 runs (112 atoms): 587 to 906 s each on 16 vCPUs (AMD EPYC)."]}